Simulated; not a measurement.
{"formula": "Ca2Zn7Ga", "space_group": "P-4m2", "property": "relaxed structure and formation energy", "method": {"name": "r²SCAN", "program": "dft", "known_error": "On alloys and other crystals with few anions or none in our tests, it missed measured formation enthalpies by 0.05 eV per atom and volumes by 1.5% on average. Its competing phases and elements may have used any of our builds. Put on one zero, their energies agreed within 0.13 meV per atom in nine of ten, but about one magnetic run in fifty ended in another state."}, "notes": ["A learned potential took the relaxation's first steps, and DFT finished it. No distortion of lower symmetry was looked for, except any that an order of spins or orbitals brings, so the crystal may be unstable against one.", "The hull is built from a list of measured and predicted phases of these elements, in the same method. Most of those were relaxed by a learned potential and then loosely by DFT, which in a few left the potential's cell as it was.", "The states at the Fermi level are averaged over about 0.1 eV.", "A label such as Zn1 counts that element's sites, in the structure's order.", "The formation energy is relative to fcc Ca, hcp Zn and α-Ga.", "Our list of phases has no other structure of this formula, so none was compared."], "structure": {"cell": {"a": 4.176, "c": 10.65}, "sites": [["Ca", "2g", 0, 0.5, 0.2497], ["Zn", "1a", 0, 0, 0], ["Zn", "1b", 0.5, 0.5, 0], ["Zn", "1c", 0.5, 0.5, 0.5], ["Zn", "2g", 0, 0.5, 0.6364], ["Zn", "2g", 0, 0.5, 0.8672], ["Ga", "1d", 0, 0, 0.5]], "relaxed_in": "r²SCAN", "before_relaxation": {"source": "a calculated one from the Alexandria database", "space_group": "P-4m2", "cell": {"a": 4.155, "c": 11.135}, "sites": [["Ca", "2g", 0, 0.5, 0.2518], ["Zn", "1a", 0, 0, 0], ["Zn", "1b", 0.5, 0.5, 0], ["Zn", "1c", 0.5, 0.5, 0.5], ["Zn", "2g", 0, 0.5, 0.6378], ["Zn", "2g", 0, 0.5, 0.861], ["Ga", "1d", 0, 0, 0.5]]}}, "values": {"formation_energy_eV_per_atom": -0.287, "energy_above_hull_meV_per_atom": 33, "cohesive_energy_eV_per_atom": 2.02, "band_gap_eV": 0.0, "states_at_fermi_level_per_eV_per_atom": 0.39, "unenhanced_sommerfeld_coefficient_mJ_per_K2_per_mol_of_atoms": 0.93, "density_g_per_cm3": 5.43, "volume_Å3_per_atom": 18.57, "magnetic_order": "none", "dimensions_of_bonding": 3, "is_polar": false, "nearest_neighbours_Å": {"Zn–Zn": 2.46, "Zn–Ga": 2.54, "Ca–Zn": 3.19}, "neighbours": {"Ca": "14 Zn at 3.19 to 3.39 Å and 2 Ga at 3.39 Å", "Zn1 and Zn2": "8 Zn (4 at 2.52 and 4 at 2.95 Å) and 4 Ca at 3.38 Å [distorted cuboctahedron]", "Zn3": "4 Zn at 2.54 Å, 4 Ga at 2.95 Å and 4 Ca at 3.39 Å [distorted cuboctahedron]", "Zn4": "3 Zn (1 at 2.46 and 2 at 2.54 Å), 2 Ga at 2.54 Å and 4 Ca at 3.19 Å", "Zn5": "5 Zn (1 at 2.46 and 4 at 2.52 Å) and 4 Ca at 3.20 Å", "Ga": "8 Zn (4 at 2.54 and 4 at 2.95 Å) and 4 Ca at 3.39 Å [distorted cuboctahedron]"}, "lowest_mixture_of_other_formulas": [{"formula": "CaZn5", "space_group": "P6/mmm", "share_of_atoms": 0.8, "formation_energy_eV_per_atom": -0.263, "structure_is_from": "the Materials Project"}, {"formula": "Ca2ZnGa3", "space_group": "Cm", "share_of_atoms": 0.2, "formation_energy_eV_per_atom": -0.546, "structure_is_from": "the Materials Project"}], "energy_above_that_mixture_meV_per_atom": 33}, "notes_on_the_results": {"notes": ["The relaxed crystal is itself among the listed phases, one from Alexandria.", "No lower state came from starting with parallel spins."]}, "run_times": {"relaxation_and_ground_state": ["The learned potential PET-MAD, first guess at the structure, which DFT may not use (10 atoms): 14 s on 4 vCPUs (Intel Xeon).", "r²SCAN single point, 3 runs (10 atoms): from 13 s (64 k-points, spin-polarised) to 27 s (196 k-points, spin-polarised, light settings) on 4 vCPUs, summing to 56 s.", "r²SCAN single point (10 atoms, 196 k-points, spin-polarised, light settings): 5 s on 16 vCPUs (AMD EPYC).", "r²SCAN single point (10 atoms, 486 k-points): 3 s on one H100 GPU.", "r²SCAN relaxation, 2 runs (10 atoms): 28 s (486 k-points, 5 steps) and 63 s (196 k-points, 6 steps) on 4 vCPUs (Intel Xeon).", "r²SCAN single point with band energies (10 atoms, 256 k-points, bands at 126 k-points): 32 s on 4 vCPUs (Intel Xeon 6975P-C).", "Together these used 14 vCPU-minutes and 3 s of an H100."]}}